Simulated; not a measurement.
{"formula": "CoPS", "space_group": "Pca2_1", "property": "relaxed structure and formation energy", "method": {"name": "r²SCAN", "program": "dft", "known_error": "On compounds other than oxides and halides in our tests, it missed measured formation enthalpies by 0.06 eV per atom and volumes by 1.6% on average. Its competing phases and elements may have used any of our builds. Put on one zero, their energies agreed within 0.13 meV per atom in nine of ten, but about one magnetic run in fifty ended in another state."}, "notes": ["A learned potential took the relaxation's first steps, and DFT finished it. No distortion of lower symmetry was looked for, except any that an order of spins or orbitals brings, so the crystal may be unstable against one.", "The hull is built from a list of measured and predicted phases of these elements, in the same method. Most of those were relaxed by a learned potential and then loosely by DFT, which in a few left the potential's cell as it was.", "In our tests the cohesive energies of 22 transition metals missed by 0.4 eV per atom on average, and a compound carries its elements' errors in proportion.", "The gap in r²SCAN is typically 20 to 30% too narrow, by our tests."], "caution": "Some of these results are doubtful; see the notes after them.", "structure": {"cell": {"a": 5.401, "b": 5.422, "c": 5.39}, "sites": [["Co", "4a", 0.0044, 0.2464, 0], ["P", "4a", 0.1152, 0.1307, 0.3835], ["S", "4a", 0.1143, 0.6373, 0.1119]], "relaxed_in": "r²SCAN", "before_relaxation": {"source": "a calculated one from the Open Quantum Materials Database", "space_group": "Pca2_1", "cell": {"a": 5.402, "b": 5.423, "c": 5.391}, "sites": [["Co", "4a", 0.004, 0.2472, 0], ["P", "4a", 0.1161, 0.1298, 0.3827], ["S", "4a", 0.1151, 0.6366, 0.1129]]}}, "values": {"formation_energy_eV_per_atom": -0.608, "energy_above_hull_meV_per_atom": 0, "cohesive_energy_eV_per_atom": 4.3, "band_gap_eV": 1.41, "gap_is_direct": false, "least_direct_gap_eV": 1.82, "density_g_per_cm3": 5.13, "volume_Å3_per_atom": 13.15, "magnetic_order": "none", "dimensions_of_bonding": 3, "is_polar": true, "nearest_neighbours_Å": {"P–S": 2.15, "Co–P": 2.23}, "neighbours": {"Co": "3 P (1 at 2.23 and 2 at 2.24 Å) and 3 S at 2.28 Å [CoP₃S₃ octahedron, angles 85 to 96°]", "P": "1 S at 2.15 Å and 3 Co (1 at 2.23 and 2 at 2.24 Å)", "S": "1 P at 2.15 Å and 3 Co at 2.28 Å"}, "shortest_distances_of_other_pairs_Å": {"Co–Co": 3.78}, "lowest_mixture_of_other_formulas": [{"formula": "CoP3", "space_group": "Im-3", "share_of_atoms": 0.381, "formation_energy_eV_per_atom": -0.511, "structure_is_from": "the Materials Project"}, {"formula": "Co3S4", "space_group": "Fd-3m", "share_of_atoms": 0.333, "formation_energy_eV_per_atom": -0.541, "structure_is_from": "the Materials Project"}, {"formula": "Co2PS3", "space_group": "P2_1", "share_of_atoms": 0.286, "formation_energy_eV_per_atom": -0.5, "structure_is_from": "the Materials Project"}], "energy_above_that_mixture_meV_per_atom": -90}, "measured": ["Measured on CoPS (pyrite-type derivative, tetragonal): band gap 0.4 eV (298 K).", "Measured on CoPS (pyrite-type derivative): density 5.08 g/cm³ (298 K, tetragonal, X-ray density).", "Measured on CoPS (pyrite-type derivative, tetragonal): density 5.08 g/cm³ (298 K, X-ray density)."], "notes_on_the_results": {"notes": ["Through its 3 S, Co shares corners with 6 Co (Co–S–Co 115°). That count leaves out P.", "The formation energy is relative to ferromagnetic fcc Co (lower in r²SCAN than its usual form), black P (measured enthalpies usually start from red P or else from white P, which lies higher) and orthorhombic S₈.", "Another structure of this formula, one built by analogy with a form of FePS, in space group P2_1/c, lies 3 meV per atom below the crystal, which counts as a tie, and its volume is about 2% larger.", "The relaxed crystal is itself among the listed phases, one built by analogy with a form of CoAsS.", "No moments survive from a start with parallel spins.", "The band gap is indirect, from a point near k = (0.38, 0.01, 0.39) to a point near k = (0, 0.12, 0.03). The least direct gap lies at a point near k = (0.38, 0.33, 0.03). Here k is in the reciprocal axes of the conventional cell."]}, "run_times": {"relaxation_and_ground_state": ["The learned potential PET-OMat, first guess at the structure, which DFT may not use (12 atoms): 13 s on 4 vCPUs (AMD EPYC).", "r²SCAN single point, 2 runs (12 atoms): 16 s (54 k-points, spin-polarised) and 18 s (250 k-points) on 4 vCPUs (AMD EPYC).", "r²SCAN relaxation (12 atoms, 54 k-points, 6 steps): 17 s on 4 vCPUs (AMD EPYC).", "r²SCAN single point with band energies, 3 runs (12 atoms, 54 k-points): from 19 s (bands at 79 k-points) to 23 s (bands at 97 k-points) on 4 vCPUs (AMD EPYC), summing to 61 s.", "Together these used 8.3 vCPU-minutes."]}}